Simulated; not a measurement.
{"formula": "MnMo2F12", "space_group": "P-1", "property": "band gap", "method": {"name": "HSE06, without phonons or spin–orbit coupling", "program": "dft", "known_error": "In our tests on 44 magnetic insulators of 3d metals, HSE06 missed the measured gap, mostly an edge of absorption, by 0.7 eV on average, and was usually too wide."}, "notes": ["Whether the gap is direct is judged in the zone of the magnetic cell, which is twice as large as the crystal's primitive cell and folds its bands.", "An atomic sphere holds only a third to three quarters of a 4d or 5d ion's spin.", "The remaining notes are on the crystal's structure and ground state.", "r²SCAN+U+rVV10 can choose the wrong magnetic order, or give one to a crystal that really has none."], "caution": "The crystal's structure or ground state is in some doubt; see the notes after the results.", "structure": {"cell": {"a": 5.006, "b": 5.494, "c": 8.649, "alpha": 73.32, "beta": 88.65, "gamma": 62.78}, "sites": [["Mn", "1a", 0, 0, 0], ["Mo", "2i", 0.2644, 0.5194, 0.7266], ["F", "2i", -0.004, 0.2519, 0.1397], ["F", "2i", 0.0818, 0.2653, 0.7956], ["F", "2i", 0.0311, 0.2779, 0.4456], ["F", "2i", 0.4559, 0.7269, 0.3755], ["F", "2i", 0.4767, 0.7188, 0.7161], ["F", "2i", 0.4706, 0.736, 0.0685]], "relaxed_in": "r²SCAN+U+rVV10 (U = 1.7 eV on Mn and 2.7 eV on Mo)", "starting_structure": "a calculated one from the Open Quantum Materials Database"}, "values": {"band_gap_eV": 2.34, "gap_type": "direct", "least_direct_gap_eV": 2.34, "sizes_of_the_largest_moments_within_atomic_spheres_μB": {"Mn": 4.24, "Mo": 0.5}}, "ground_state": {"method": "r²SCAN+U+rVV10", "program": "dft", "energy_above_hull_meV_per_atom": 4, "band_gap_eV": 1.74, "magnetic_order": "antiferromagnetic", "kind_of_order_is_decided_in_this_method": false}, "notes_on_the_results": {"notes": ["The remaining notes are on the crystal's structure and ground state.", "The magnetic order is undecided, since the lowest states are too close to rank with confidence.", "The gap in r²SCAN+U+rVV10 may be too narrow, but a U on Mo or W can also open a gap in a crystal that is really a metal."]}, "run_times": {"this_property": ["HSE06 single point with band energies (30 atoms, 24 k-points, bands at 6 k-points, spin-polarised): 92 s on 16 vCPUs (AMD EPYC)."]}}